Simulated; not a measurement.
{"formula": "Nb2RhIr3", "space_group": "Cmmm", "property": "optical response and colour of a metal", "method": {"name": "r²SCAN", "program": "dft", "known_error": "In our tests on 21 metals, its reflectance near 633 nm missed the measured one by 4 percentage points in the median, but by 19 to 28 in copper, TiN and AuAl₂, and in an earlier test by 38 in VN."}, "notes": ["The spectrum is that of independent particles, without local fields or spin–orbit coupling. The free electrons' damping isn't calculated, but taken as 0.1 eV. The transitions between bands are smeared by 0.1 eV, and their lifetimes, which would smooth peaks and dips, are left out.", "A reflectance is a flat surface's at normal incidence, and the colour is that of its mirror reflection in daylight. They and ε are means over polarisations. The film is free-standing and has that mean ε, and the sunlight is AM1.5G. The sphere is far smaller than the wavelength, and a value for a range is a mean over photon energy.", "The lowest plasmon is taken as the first energy at which ε₁ rises through zero with an ε₂ under 2, or under 5 if that zero is sharp."], "structure": {"cell": {"a": 3.93, "b": 12.019, "c": 3.85}, "sites": [["Nb", "4i", 0, 0.3439, 0], ["Rh", "2a", 0, 0, 0], ["Ir", "2c", 0.5, 0, 0.5], ["Ir", "4j", 0, 0.1657, 0.5]], "relaxed_in": "r²SCAN", "starting_structure": "a calculated one from the Alexandria database"}, "values": {"unscreened_plasma_energy_of_free_electrons_eV": 4.13, "least_unscreened_plasma_energy_over_polarisations_eV": 3.13, "polarisation_of_plasmon_and_onset": "along a", "lowest_plasmon_eV": null, "interband_onset_eV": null, "reflectance_percent": {"450 nm": 63, "550 nm": 61, "633 nm": 61, "650 nm": 61}, "permittivity_at_633_nm": {"ε1": 11, "ε2": 41}, "interband_ε2": {"0.5 eV": 52, "0.75 eV": 42, "1 eV": 37, "1.25 eV": 38, "1.5 eV": 42, "2 eV": 41, "3 eV": 33, "5 eV": 14}, "colour_CIELAB": {"L*": 83, "a*": 1, "b*": -1, "C*": 2}, "sunlight_absorbed_by_an_opaque_piece_percent": 38, "daylight_through_a_10_nm_film_percent": 10, "width_of_hyperbolic_range_eV": 0.0, "absorption_of_a_small_sphere_in_water_um2_per_um3": {"400 to 700 nm": 6.6, "700 to 1350 nm": 2.7}, "mean_interband_ε2_from_800_to_2500_nm": 41}, "ground_state": {"method": "r²SCAN", "program": "dft", "energy_above_hull_meV_per_atom": 3, "magnetic_order": "none"}, "notes_on_the_results": {"notes": ["The free electrons' plasma energy is 4.13 eV (5.1 along a, 3.1 along b and 3.9 along c). The plasmon is given for light polarised along a, where the crystal conducts best. That polarisation's ε₁ first rises through zero at 0.97 eV, but with an ε₂ of 36 that is too damped to count as a plasmon. That polarisation has no plasmon up to 24 eV.", "For light polarised along a, the ε₂ of the transitions between bands is already over 1 at 0.3 eV, the lowest energy that is looked at, so no onset is given.", "At 633 nm, depending on the polarisation, it reflects 57% along a, 67% along b and 60% along c, a contrast of 10 points.", "The absorption of a small sphere of it in water has no strong, clear peak between 0.5 and 5 eV, but rises to 32 μm² per μm³ by 5 eV. The sphere's plasmon needs ε₁ near −3.5 and a small ε₂.", "From 0.49 eV to 0.97 eV, ε₁ is negative for one polarisation and positive for another, and that is the widest of several such stretches. But to count as hyperbolic it has to be larger in size than ε₂ in both, and no such range is 0.05 eV wide. Within that stretch it comes nearest at 0.68 eV, where ε is −21 + 45i along a, 21 + 44i along b and 6.6 + 56i along c."]}, "run_times": {"this_property": ["r²SCAN single point with independent-particle optics (6 atoms, 648 k-points, 108 bands, k·p interpolation between the k-points): 2.3 min on 4 vCPUs (AMD EPYC)."]}}